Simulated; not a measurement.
{"formula": "SrPu2Se4", "space_group": "Cmcm", "property": "Bader charges", "method": {"name": "r²SCAN+rVV10, with Bader's analysis of the density", "program": "our DFT code", "known_error": "In our tests on over 100 crystals, our DFT code's and VASP's mean charges of an element differed by 0.01 e in the median, and by about 0.3 e at most, in perchlorates, where our DFT code's match a calculation with all the electrons."}, "notes": ["A Bader charge is not an oxidation state: in a salt it's usually smaller, and in an alloy it also counts how the atoms share the space.", "Our own script averages the atoms' charges, and gives any maximum of the density on a bond between two like atoms of a non-metal or metalloid to those atoms.", "The values leave out spin–orbit coupling.", "The remaining notes are on the crystal's structure and ground state.", "A partly filled 5f shell has several states in r²SCAN, and a calculation can end in one that is up to 0.1 eV per atom above the lowest, with another gap and another ranking of the magnetic orders.", "r²SCAN puts the filled 5f levels of plutonium too high and the empty ones too low, so the real gap may be much wider than r²SCAN's.", "The ground state's two gaps alone don't show whether spin–orbit coupling has inverted the bands.", "With spin–orbit coupling a gap in r²SCAN+rVV10 is usually too narrow, unless the bands are inverted, so it needn't be nearer the real one than the gap without.", "r²SCAN+rVV10 can choose the wrong magnetic order, or give one to a crystal that really has none."], "caution": "The crystal's structure or ground state is in some doubt; see the notes after the results.", "values": {"mean_charges_e": {"Sr": 1.53, "Pu": 1.73, "Se": -1.25}, "mean_basin_volumes_Å3": {"Sr": 20.0, "Pu": 21.5, "Se": 35.2}}, "structure": {"cell": {"a": 4.196, "b": 13.847, "c": 14.034}, "sites": [["Sr", "4c", 0, 0.1134, 0.25], ["Pu", "8f", 0, 0.3665, 0.0683], ["Se", "4a", 0, 0, 0], ["Se", "4c", 0, 0.4552, 0.25], ["Se", "8f", 0, 0.2707, 0.6177]], "relaxed_in": "r²SCAN+rVV10", "starting_structure": "a calculated one from the Alexandria database"}, "ground_state": {"method": "r²SCAN+rVV10", "program": "our DFT code", "energy_above_hull_meV_per_atom": 49, "magnetic_order": "ferrimagnetic"}, "notes_on_the_results": {"notes": ["The remaining notes are on the crystal's structure and ground state.", "The crystal lies 49 meV per atom above another structure of this formula, one built by analogy with a form of SrCe₂Se₄, in space group I-42d.", "The ground state's moments on plutonium are the spins alone, without the orbital moments that spin–orbit coupling brings. The real moments on plutonium, and their order, may be quite different, or they may vanish.", "A distortion to a lower symmetry shifts atoms by up to 0.01 Å, which is averaged out in the structure that is given."]}, "run_times": {"this_property": ["Our DFT code, r²SCAN+rVV10 single point with Bader charges, with its SCF unconverged (28 atoms, 120 k-points, spin-polarised): 67 min on 16 vCPUs (Intel Xeon).", "Our DFT code, r²SCAN+rVV10 single point with Bader charges (28 atoms, 120 k-points, spin-polarised): 54 min on 32 vCPUs (AMD EPYC).", "Together these used 47 vCPU-hours."]}}